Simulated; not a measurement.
{"formula": "Na2ScInBr6", "space_group": "R3", "property": "refractive index and optical absorption", "method": {"name": "r²SCAN+rVV10 by independent particles, moved to HSE06's gap, without excitons, local fields, phonons or spin–orbit coupling", "program": "dft", "known_error": "In our tests on 54 crystals with direct gaps over 1.2 eV, it missed the refractive index measured below the gap by 3% on average, while Abbe numbers were about a quarter too high, and absorption near the edge was often only half the measured."}, "notes": ["The onsets share the error of HSE06's gap. In our tests on 31 oxides and halides of Zn, Cd, Ga, In, Ge, Sn or Sb, HSE06's gap was nearly always narrower than the measured one, by 0.55 eV on average.", "Coordinates of k are in the reciprocal axes of the conventional cell.", "The remaining notes are on the crystal's structure and ground state.", "The gap of a halide in r²SCAN+rVV10 is typically 25 to 35% too narrow, by our tests."], "values": {"refractive_index_at_long_wavelengths": 1.94, "electronic_permittivity": 3.77, "refractive_index_at_589_nm": 2.03, "refractive_index_at_589_nm_by_polarisation": {"across c": 2.03, "along c": 2.04}, "birefringence_at_long_wavelengths": 0.0, "birefringence_at_589_nm": 0.007, "abbe_number": 12, "onset_of_direct_absorption_at_1_per_μm_eV": 3.35, "onset_above_band_gap_eV": 0.11, "onset_of_direct_absorption_at_10_per_μm_eV": 3.36, "direct_absorption_at_589_nm_per_μm": 0, "efficiency_of_an_ideal_solar_cell_0.5_μm_thick_by_direct_absorption_percent": 1.8}, "structure": {"cell": {"a": 7.281, "c": 20.045}, "sites": [["Na", "3a", 0, 0, 0], ["Na", "3a", 0, 0, 0.4803], ["Sc", "3a", 0, 0, 0.6706], ["In", "3a", 0, 0, 0.1894], ["Br", "9b", -0.0005, 0.3041, 0.7426], ["Br", "9b", 0.0395, 0.7326, 0.5879]], "relaxed_in": "r²SCAN+rVV10", "starting_structure": "a calculated one from the Alexandria database"}, "ground_state": {"method": "r²SCAN+rVV10", "program": "dft", "energy_above_hull_meV_per_atom": 38, "magnetic_order": "none"}, "notes_on_the_results": {"notes": ["Every transition is moved up by 0.80 eV, which makes the least direct gap 3.35 eV, as in HSE06. The band gap in HSE06 is 3.24 eV, and without phonons nothing is absorbed between the two.", "The transition across r²SCAN+rVV10's least direct gap, at the zone-boundary point k = (0.5, 0, 0.5), is weak: its Kane energy 2|p|²/m is 0.64 eV, as a mean over polarisations (0.31 across c and 1.3 along c). The first transition at that point whose mean Kane energy is 1 eV or more lies 2.04 eV higher. But absorption is strong just above that gap, so the transition across the least direct gap doesn't describe the edge.", "Up to 10 eV, the mean ε₂, smoothed by 0.1 eV, has peaks of 3.6 at 3.5 eV, 4.3 at 5.5 eV, 4.2 at 6.0 eV and 3.8 at 7.1 eV."]}, "run_times": {"this_property": ["HSE06 single point with band energies (10 atoms, 50 k-points, bands at 2 k-points): 50 s on 16 vCPUs (Intel Xeon).", "r²SCAN+rVV10 single point with independent-particle optics (10 atoms, 4×4×4 k-mesh, 101 bands, k·p interpolation between the k-points): 59 s on 4 vCPUs (Intel Xeon).", "r²SCAN+rVV10 single point with independent-particle optics (10 atoms, 4×4×4 k-mesh, 1 k-point for the optics, 28 empty bands): 84 s on 4 vCPUs (Intel Xeon).", "Together these used 23 vCPU-minutes."]}}